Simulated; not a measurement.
{"formula": "Pd3Cu2Au4", "space_group": "C2/m", "property": "electric field gradients and quadrupole couplings", "method": {"name": "r²SCAN", "program": "our DFT code", "known_error": "These runs use's own PAW data, which differ from the ground state's."}, "notes": ["The gradients are for atoms at rest. Vzz is the tensor's principal value of largest size. A coupling is the size of eQVzz/h, for the isotope's tabulated quadrupole moment Q (Stone, IAEA, INDC(NDS)-0833, 2021). A site's number counts its element's sites in the structure's order.", "Spin–orbit coupling is left out, which can move the gradients at and beside Au. In our tests it moved some heavy elements' by next to nothing, and Bi's in Bi₂Se₃ by over half."], "caution": "Some of these results are doubtful; see the notes after them.", "values": {"sites": {"Pd1": {"Vzz_1e21_V_per_m2": -2.78, "asymmetry": 0.06, "isotope": "105Pd", "quadrupole_coupling_size_MHz": 44.3, "highest_NQR_line_MHz": 13.3}, "Pd2": {"Vzz_1e21_V_per_m2": -1.57, "asymmetry": 0.73, "isotope": "105Pd", "quadrupole_coupling_size_MHz": 25.1, "highest_NQR_line_MHz": 6.95}, "Cu": {"Vzz_1e21_V_per_m2": 0.83, "asymmetry": 0.07, "isotope": "63Cu", "quadrupole_coupling_size_MHz": 4.42, "highest_NQR_line_MHz": 2.21}, "Au1": {"Vzz_1e21_V_per_m2": -2.55, "asymmetry": 0.65, "Vzz_axis": "at 60° to its shortest bond (to Pd)", "isotope": "197Au", "quadrupole_coupling_size_MHz": 33.7, "highest_NQR_line_MHz": 18.0}, "Au2": {"Vzz_1e21_V_per_m2": 2.3, "asymmetry": 0.02, "Vzz_axis": "at 46° to its shortest bond (to Cu)", "isotope": "197Au", "quadrupole_coupling_size_MHz": 30.4, "highest_NQR_line_MHz": 15.2}}}, "structure": {"cell": {"a": 8.733, "b": 3.968, "c": 8.359, "beta": 107.07}, "sites": [["Pd", "2a", 0, 0, 0], ["Pd", "4i", 0.3321, 0, 0.4447], ["Cu", "4i", 0.3305, 0, 0.774], ["Au", "4i", 0.0036, 0, 0.3314], ["Au", "4i", 0.3334, 0, 0.1112]], "relaxed_in": "r²SCAN", "starting_structure": "a calculated one from the Alexandria database"}, "ground_state": {"method": "r²SCAN", "program": "our DFT code", "energy_above_hull_meV_per_atom": 25, "magnetic_order": "none"}, "notes_on_the_results": {"notes": ["By Löwdin's projections in our DFT code, Au1's d orbitals hold 9.74 electrons, and dxy + dx²−y² − (dxz + dyz)/2 − dz² is +0.01, with z along the axis of Vzz; Au2's d orbitals hold 9.75 electrons, and dxy + dx²−y² − (dxz + dyz)/2 − dz² is −0.01, with z along the axis of Vzz. These counts move charge from anions to cations, so they compare only between sites with like neighbours, and to about 0.03 electron. A positive imbalance makes Vzz more positive, but uneven p orbitals, which aren't counted, often outweigh it.", "The gradient at Pd1 and Pd2 is what is left of large parts that cancel. In our repeats of gradients over 0.3 × 10²¹ V/m² that passed our other checks, our DFT code's and VASP's sizes differed by over a quarter at 3 of 36 sites of Pd.", "The gradient at Au1 and Au2 is less sure than the known error says. Those of linear gold(I) were 11 to 38% too small, and those of square-planar gold(III) up to 1.9 mm/s off, most of all where the measured one is near zero.", "At Pd1, Pd2 and Cu, a coarser mesh of k-points may change the gradient by up to a quarter, or by 0.04 × 10²¹ V/m² where it is small."]}, "run_times": {"this_property": ["Our DFT code, r²SCAN single point with electric field gradients (9 atoms, 3,072 k-points): 69 s on 16 vCPUs (Intel Xeon).", "Our DFT code, r²SCAN single point with electric field gradients on a coarser k-mesh as a check (9 atoms, 1,512 k-points): 62 s on 16 vCPUs (Intel Xeon).", "Our DFT code, r²SCAN single point (9 atoms, 640 k-points): 10 s on 16 vCPUs (AMD EPYC).", "Together these used 38 vCPU-minutes."]}}